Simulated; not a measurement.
{"formula": "CoCrO3", "space_group": "R-3", "property": "effective masses", "method": {"name": "r²SCAN+U without spin–orbit coupling or phonons, as the bare bands' conductivity masses, averaged over each edge's carriers at 300 K", "program": "The DFT code and BoltzTraP2 26.3.1"}, "notes": ["A carrier's mass is the harmonic mean over directions.", "The distance to the next band is the least at one k-point, among the states within 0.1 eV of the edge.", "The moments are held in their order, which a real crystal may have lost at 300 K. Another order, even of nearly the same energy, can halve or double a heavy mass.", "These masses can depend strongly on the U, and with the same U two codes differed by a quarter in one of our tests. Real carriers in such a crystal may hop as small polarons, which are left out.", "Coordinates of k are in the reciprocal axes of the conventional cell.", "The remaining notes are on the crystal's structure and ground state.", "In our tests on oxides, the gap in r²SCAN with a U missed measured ones by 0.5 eV on average, and was about as often too wide as too narrow.", "r²SCAN+U can choose the wrong magnetic order, or give one to a crystal that really has none."], "caution": "Some of these results are doubtful; see the notes after them.", "values": {"electron_mass_mₑ": 4.5, "electron_masses_by_direction_mₑ": {"in the ab plane": 5.3, "along c": 3.4}, "electron_density_of_states_mass_mₑ": 15, "effective_density_of_conduction_states_at_300_K_per_cm3": 1.4e+21, "conduction_bottom_at": "near k = (0.44, −0.36, 0.67)", "distance_to_the_next_conduction_band_of_its_spin_eV": 0.0, "hole_mass_mₑ": 5.3, "hole_masses_by_direction_mₑ": {"in the ab plane": 6.6, "along c": 3.8}, "hole_density_of_states_mass_mₑ": 5.2, "effective_density_of_valence_states_at_300_K_per_cm3": 3e+20, "valence_top_at": "Γ", "distance_to_the_next_valence_band_of_its_spin_eV": 0.27}, "structure": {"cell": {"a": 4.857, "c": 13.378}, "sites": [["Co", "6c", 0, 0, 0.1559], ["Cr", "6c", 0, 0, 0.3501], ["O", "18f", 0.007, 0.3087, 0.7523]], "relaxed_in": "r²SCAN+U (U = 2.3 eV on Co and 1 eV on Cr)", "starting_structure": "a calculated one from the Open Quantum Materials Database"}, "ground_state": {"method": "r²SCAN+U", "program": "dft", "energy_above_hull_meV_per_atom": 61, "magnetic_order": "antiferromagnetic"}, "notes_on_the_results": {"notes": ["HSE06 puts the conduction bottom at Γ, so the electrons' masses may differ from these."], "on_the_method": {"known_error": "We have no test on magnets or on bands as narrow as its electrons' and holes', whose masses depend strongly on the functional and the U, and whose real carriers often hop as small polarons."}}, "run_times": {"this_property": ["r²SCAN+U single point with band energies, 5 runs (10 atoms, 432 k-points, spin-polarised): from 17 s (bands at 114 k-points) to 32 s (bands at 320 k-points) on 16 vCPUs (AMD EPYC), summing to 2.1 min.", "r²SCAN+U single point with band energies (10 atoms, 432 k-points, bands at 1 k-point, spin-polarised): 22 s on 4 vCPUs (AMD EPYC).", "BoltzTraP2, band interpolation and Boltzmann transport (10 atoms, 14 bands, 615 irreducible k-points): 22 s on 4 vCPUs (AMD EPYC).", "Together these used 36 vCPU-minutes."]}}